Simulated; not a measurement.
{"formula": "KCeCuTe4", "space_group": "P4/nmm", "property": "a calculation that gave no result", "of": {"calculation": "magnetocrystalline anisotropy", "settings": {"functional": "r2SCAN", "self-consistent": false}}, "method": {"name": "magnetocrystalline anisotropy, for the crystal as relaxed in r²SCAN+rVV10", "program": "dft"}, "notes": ["The remaining notes are on the crystal's structure and ground state.", "r²SCAN leaves the 4f electron of trivalent Ce at the Fermi level, which can make an insulator a metal. A partly filled 4f shell has several states in r²SCAN, and a calculation can end in one that is up to 0.1 eV per atom above the lowest.", "r²SCAN+rVV10 can give a metal moments that are too large, or that the real one lacks, and can choose the wrong order."], "caution": "The crystal's structure or ground state is in some doubt; see the notes after the results.", "structure": {"origin_choice": 2, "cell": {"a": 4.425, "c": 21.108}, "sites": [["K", "2c", 0.25, 0.25, 0.1419], ["Ce", "2c", 0.25, 0.25, 0.5993], ["Cu", "2a", 0.75, 0.25, 0], ["Te", "2c", 0.25, 0.25, 0.4431], ["Te", "2c", 0.25, 0.25, 0.9299], ["Te", "4f", 0.75, 0.25, 0.2809]], "relaxed_in": "r²SCAN+rVV10", "starting_structure": "a calculated one from the Materials Project"}, "ground_state": {"method": "r²SCAN+rVV10", "program": "dft", "energy_above_hull_meV_per_atom": 0, "magnetic_order": "ferromagnetic", "kind_of_order_is_decided_in_this_method": false}, "notes_on_the_results": {"notes": ["The anisotropy is not settled, since the spins' response to spin–orbit coupling could not be solved.", "The remaining notes are on the crystal's structure and ground state.", "The magnetic order is undecided, since the lowest states are too close to rank with confidence."]}, "run_times": {"this_calculation": ["r²SCAN single point with force-theorem magnetic anisotropy, stopped by an error (14 atoms, 98 k-points, spin-polarised): 1.8 min on 16 vCPUs (AMD EPYC)."]}}